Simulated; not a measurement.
{"formula": "MoRhSi", "space_group": "Pnma", "property": "electric field gradients and quadrupole couplings", "method": {"name": "r²SCAN", "program": "dft", "known_error": "In our tests on 74 crystals, none a known magnet or with a U, 83 quadrupole couplings lay typically 10% from the measured ones, but small ones can be far off, and in four salts with nearly degenerate d orbitals Fe's Mössbauer splittings were mostly 1.6 to 3 times too large."}, "notes": ["The gradients are for atoms at rest. Vzz is the tensor's principal value of largest size. A coupling is the size of eQVzz/h, for the isotope's tabulated quadrupole moment Q (Stone, IAEA, INDC(NDS)-0833, 2021).", "The gradients are those of the magnetic state, whose order, uneven filling of the orbitals or slight distortion can give a site a gradient or an asymmetry that the structure's symmetry forbids. Where it makes a site's atoms differ, the largest is given. An NQR line leaves out the hyperfine field of that order, which would split it.", "The remaining notes are on the crystal's structure and ground state.", "r²SCAN can give a metal moments that are too large, or that the real one lacks, and can choose the wrong order."], "caution": "Some of these results are doubtful; see the notes after them.", "values": {"sites": {"Mo": {"Vzz_1e21_V_per_m2": -4.01, "asymmetry": 0.11, "Vzz_axis": "at 13° to its shortest bond (to Si)", "isotope": "95Mo", "quadrupole_coupling_size_MHz": 2.13, "highest_NQR_line_MHz": 0.638}, "Rh": {"Vzz_1e21_V_per_m2": 1.46, "asymmetry": 0.98}, "Si": {"Vzz_1e21_V_per_m2": 0.79, "asymmetry": 0.44}}}, "structure": {"cell": {"a": 6.207, "b": 3.792, "c": 7.109}, "sites": [["Mo", "4c", 0.0276, 0.25, 0.1687], ["Rh", "4c", 0.1459, 0.25, 0.5614], ["Si", "4c", 0.2645, 0.25, 0.8752]], "relaxed_in": "r²SCAN", "starting_structure": "a calculated one from the Alexandria database"}, "ground_state": {"method": "r²SCAN", "program": "dft", "energy_above_hull_meV_per_atom": 43, "magnetic_order": "antiferromagnetic", "kind_of_order_is_decided_in_this_method": false}, "notes_on_the_results": {"notes": ["Among the atoms of Mo, Vzz lies along 2 different directions.", "By Löwdin's projections, Mo's d orbitals hold 5.31 electrons, and dxy + dx²−y² − (dxz + dyz)/2 − dz² is +0.01, with z along the axis of Vzz. These counts move charge from anions to cations, so they compare only between sites with like neighbours, and to about 0.03 electron. A positive imbalance makes Vzz more positive, but uneven p orbitals, which aren't counted, often outweigh it.", "At Rh and Si, a coarser mesh of k-points may change the gradient by up to a quarter, or by 0.04 × 10²¹ V/m² where it is small.", "Where the asymmetry is near 1, Vzz's sign and axis say little.", "The remaining notes are on the crystal's structure and ground state.", "The magnetic order is undecided, since the lowest states are too close to rank with confidence."]}, "run_times": {"this_property": ["r²SCAN single point with electric field gradients, 2 runs (12 atoms, spin-polarised): 53 s (540 k-points) and 98 s (1,120 k-points) on 16 vCPUs (AMD EPYC).", "r²SCAN single point (12 atoms, 528 k-points, spin-polarised): 66 s on 16 vCPUs (AMD EPYC).", "Together these used 58 vCPU-minutes."]}}